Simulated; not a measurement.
{"defect": "interstitial O", "place": "0.9 Å into the amorphous Al₂O₃ from interface 1, amorphous ZrO₂ under amorphous Al₂O₃", "stack": "amorphous ZrO₂ on amorphous Al₂O₃", "series": ["interstitial O in a stack of amorphous ZrO₂ on amorphous Al₂O₃, by its depth at interface 1, amorphous ZrO₂ under amorphous Al₂O₃"], "model": "The clean cell has 250 atoms and is 11.0 × 11.0 Å in the plane. It repeats 12 Å of amorphous ZrO₂ and 11 Å of amorphous Al₂O₃, with no vacuum. The periodic stack has 12 Å of amorphous ZrO₂ and 11 Å of amorphous Al₂O₃, with two abrupt interfaces and no hydrogen. Both glasses were melted and quenched together, with walls to keep their cations from mixing, on the learned potential NEP89, and then annealed on the learned potential PET-MAD, while a restraint kept the layers from polarising along the normal. This one was chosen from 8 that r²SCAN relaxed, by their energies, gaps, built-in fields and odd coordinations. It was made with Hf, of which Zr then replaced all. r²SCAN aged it by keeping whichever of 294 local disturbances lowered it, and relaxed its atoms and its period at a fixed area. The glass rearranged a little on that replacement, with atoms moving by up to 1.3 Å. It is one model of many possible local structures.", "method": "Plane-wave PAW DFT in our DFT code, with waves that fade out about a cutoff of 510 eV and end at 561, the one k-point (¼, ¼, ¼) and 0.01 eV of Gaussian smearing. The meta-GGA r²SCAN and the screened hybrid HSE06 each relaxed all the atoms, at a fixed lattice. The learned potential PET-MAD, which knows no charge, relaxed 78 starts near this site and proposed 32 forms. Rough neutral single points, and then the relaxed states' orbitals, suggested which charges could be stable with the Fermi level between about -0.2 and 5.5 eV on HSE06's scale below. No charge past ±4 was tried, nor past ±2 in a cell that differs from the clean one only by an O atom or an added H. r²SCAN relaxed the likeliest forms, and some that were built by rule, with the charge +2, +1, 0, −1 or −2. In each charge that it held, it also relaxed any new form among the lowest two that another learned potential found from those forms and 32 or more distortions. That search had two rounds, whose starts and forms are counted together, repeats included. The second had more and other distortions, and handed up to twice as many forms to r²SCAN. HSE06 relaxed the lowest of them and further starts, with the charge +2, +1, 0, −1 or −2. Each charge's lowest state was then solved again, in every functional, with a free spin and a search for lower electronic states. A charge counts only if it stays at the defect. Its periodic images are removed by this study's own solution of Komsa and Pasquarello's model, with a Gaussian charge and a fitted dipole between layers of calculated permittivity, lined up at the far atoms. As a check, HSE06 relaxed each state again in a cell of twice the area, without that search. A layer's band edges are calculated apart, in the same functional on a k-mesh, and lined up by the potential at its inner atoms. They are the bulk material's, and lack a thin layer's confinement, though a monolayer's are those of the lone sheet. A crystal's have r²SCAN's shift from spin–orbit coupling, which nothing else has, and a glass's lie in the tails of its bands. No energy has vibrations or temperature.", "known_errors": "Against 10 measured levels of dangling bonds at Si and SiC under SiO₂, HSE06 was 0.58 eV off on average (28% of the gap). That failed our check, as it did no better between like cases than predicting no change. On Si its +1/0 levels were on average 0.31 eV too low (28%), and its 0/−1 levels 0.13 eV too high (12%). On SiC those of a C adatom over a second-layer C, which may not be the measured centre, were 2.01 eV too high (62%). Against 46 measured levels of main-group defects in bulk crystals, placed in the middle of such stacks' channels, HSE06 gave a value for 43, and was 0.13 eV off on average (7% of the gap). That missed our marks, but beat predicting no change between like cases. Against 24 measured levels of transition metals placed likewise, HSE06 was 0.18 eV off on average (13% of the gap). That passed our check. Against 9 measured levels in insulators, which are less surely assigned, HSE06 gave a value for 7, and was 0.54 eV off on average (8% of the insulator's calculated gap), mostly too low. That missed our marks, but beat predicting no change between like cases. Against 36 measured valence offsets at insulators, HSE06 was 0.73 eV off on average (36% of their size), mostly too low. That missed our marks, but beat predicting no change between like cases. HSE06's isotropic hyperfine couplings were a median of 22% from 9 measured ones. That missed our marks, but beat predicting no change between like cases. A 4×4 k-mesh moved r²SCAN's formation energies of seven defects by up to 0.03 eV (about 1%) in a stack on Si that is 12 Å wide, and a Si vacancy's by 0.18 eV (about 5%) in one of 11 Å. The search for forms had one round unless the method says two, and it can miss a lower one, above all in a glass. After one round, a harder search put some charge over 0.1 eV lower in r²SCAN in 18 of 70 random defects, by 0.55 eV on average (19% of those formation energies) and up to 1.3. After two, a third round did so in 8 of 50 others, by 0.47 eV on average (23% of those formation energies) and up to 1.0. A state with fewer than two unpaired electrons had our DFT code's light search for lower electronic states, and its standard one lowered none of 180 such states. In 139 defects, VASP's r²SCAN levels on the same structures differed by 0.02 eV on average (0.8% of the first layer's HSE06 gap).", "notes": ["In charge −1 the atoms ended in different forms in HSE06 and r²SCAN, so part of their difference is one of structure.", "In HSE06's charge +2, +1 and 0 the added atom has pushed one of the stack's own over 2 Å away. The place given is the added atom's, and the trap may lie several Å from it.", "A cell of twice the area moves HSE06's energy of charge +1 by -0.21 eV and −2 by +0.21 eV, so the values aren't converged to better than that.", "In charge −1 it lies 2.6 Å into the amorphous Al₂O₃ from interface 1, amorphous ZrO₂ under amorphous Al₂O₃.", "In charge −2 it lies 2.4 Å into the amorphous Al₂O₃ from interface 1, amorphous ZrO₂ under amorphous Al₂O₃.", "In the cell of twice the area, the stack rearranged far from the defect in charge −1, so that gives no check."], "conventions": "Edges, levels and orbitals count from each functional's own valence edge of amorphous ZrO₂, where that layer comes nearest to the defect. A formation energy has the Fermi level there, and exchanges atoms with O₂ molecules. Atoms keep their numbers in the clean stack. The near atoms' places count from the defect's centre, with z across the layers. Each is at its periodic image nearest that, so a bond may cross the cell's edge. An IAO charge is an atom's charge in our DFT code's intrinsic atomic orbitals. A distortion includes any shift of whole layers against each other, which so small a cell can exaggerate.", "band_edges_eV": {"HSE06": {"amorphous ZrO₂": {"valence": 0.0, "conduction": 5.06}, "amorphous Al₂O₃": {"valence": -0.02, "conduction": 5.42}}, "HISS": {"amorphous ZrO₂": {"valence": 0.0, "conduction": 5.85}, "amorphous Al₂O₃": {"valence": -0.09, "conduction": 6.41}}, "TASK": {"amorphous ZrO₂": {"valence": 0.0, "conduction": 4.67}, "amorphous Al₂O₃": {"valence": 0.05, "conduction": 6.17}}, "r²SCAN": {"amorphous ZrO₂": {"valence": 0.0, "conduction": 3.99}, "amorphous Al₂O₃": {"valence": 0.07, "conduction": 4.44}}}, "lowest held charges as the Fermi level rises through the gap of amorphous ZrO₂": {"HSE06": ["+2 (with carriers in a trap beside the site)", "0", "−2"], "HISS": ["+2 (with carriers in a trap beside the site)", "0", "−2"], "TASK": ["+2 (with carriers in a trap beside the site)", "0", "−2"], "r²SCAN": ["+2 (with carriers in a trap beside the site)", "0", "−2"]}, "U = E(q+1) + E(q−1) − 2E(q), in eV, by q": {"−1": {"HSE06": -1.78, "HISS": -2.31, "TASK": -0.71, "r²SCAN": -1.18}}, "to_add_to_HSE06's_formation_energies_eV": {"with O from amorphous Al₂O₃ that is in equilibrium with the element Al": 5.0}, "agreement_of_the_functionals": {"formation_energies_of_one_sign": "5 of 5"}, "run_times": ["r²SCAN relaxation in our DFT code, 30 runs (250 to 251 atoms): 46 to 2,494 s each on 16 vCPUs (AMD EPYC, AMD EPYC 9755, Intel Xeon, Intel Xeon 6975P-C, Intel Xeon Platinum 8488C).", "search of the defect's forms with the learned potential PET-MAD, 2 runs (251 atoms): 344 to 366 s each on 16 vCPUs (Intel Xeon).", "r²SCAN single point with a search for lower states in our DFT code (250 atoms): 138 s on 16 vCPUs (AMD EPYC).", "r²SCAN rough single points on the proposed forms in our DFT code, 5 runs (251 atoms): 108 to 191 s each on 16 vCPUs (AMD EPYC, AMD EPYC 9755, Intel Xeon, Intel Xeon 6975P-C).", "relaxations with a learned potential, and not DFT, 9 runs (251 atoms): 8 to 25 s each on one shared H100.", "r²SCAN single point with a search for lower states in our DFT code, 5 runs (251 atoms): 15 to 18 s each on one H100.", "r²SCAN relaxation in our DFT code, 15 runs (250 to 251 atoms): 12 to 33 s each on one H100.", "HSE06 relaxation in our DFT code (250 atoms): 357 s on 16 vCPUs (AMD EPYC).", "HSE06 single point with a search for lower states in our DFT code (250 atoms): 613 s on 32 vCPUs (AMD EPYC).", "HSE06 relaxation in our DFT code, 13 runs (251 to 501 atoms): 16 to 129 s each on one H100.", "HSE06 single point with a search for lower states in our DFT code, 8 runs (251 atoms): 38 to 79 s each on one H100.", "HISS single point with a search for lower states in our DFT code, 5 runs (251 atoms): 54 to 74 s each on one H100.", "HISS single point with a search for lower states in our DFT code (250 atoms): 638 s on 32 vCPUs (AMD EPYC).", "TASK single point with a search for lower states in our DFT code, 5 runs (251 atoms): 13 to 17 s each on one H100.", "TASK single point with a search for lower states in our DFT code (250 atoms): 159 s on 16 vCPUs (AMD EPYC)."]}